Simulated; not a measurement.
{"formula": "TiCo", "space_group": "Pm-3m", "property": "relaxed structure and ground state", "method": {"name": "LDA", "program": "dft", "in_general": "The crystal is relaxed with density functional theory in a plane-wave PAW code, using LDA, the local density approximation, with spin. DFT starts from a learned potential's guess (PET-MAD or PET-OMat) where that lies near the starting structure, and from the starting structure too where the guess goes far. A few collinear magnetic orders are tried wherever a moment survives, and the relaxation keeps the starting symmetry unless such an order lowers it. All this is at 0 K, for perfectly ordered crystals, without zero-point energy, spin–orbit coupling, a Hubbard U or long-range dispersion forces.", "caveats": ["Its PAW files were made for PBE, and in tests two programs' LDA formation energies typically differed by 0.01 eV per atom, and by 0.02 in oxides."]}, "structure": {"cell": {"a": 2.901}, "sites": [["Ti", "1a", 0, 0, 0], ["Co", "1b", 0.5, 0.5, 0.5]], "relaxed_in": "LDA", "starting_structure": "a calculated one from the Materials Project", "before_relaxation": {"space_group": "Pm-3m", "cell": {"a": 2.986}, "sites": [["Ti", "1a", 0, 0, 0], ["Co", "1b", 0.5, 0.5, 0.5]]}}, "values": {"volume_Å3_per_atom": 12.21, "density_g_per_cm3": 7.26, "formation_energy_eV_per_atom": -0.436, "band_gap_eV": 0.0, "magnetic_order": "none"}, "notes_on_the_results": {"notes": ["Relaxed TiCo: space group Pm-3m, 2 atoms in the primitive cell, 12.21 Å³ per atom, 7.26 g/cm³", "Neighbours: Ti has 8 Co at 2.51 Å and 6 Ti at 2.90 Å. Co has 8 Ti at 2.51 Å and 6 Co at 2.90 Å.", "Formation energy: −0.436 eV per atom, from ω-Ti (space group P6/mmm; LDA puts this form 24 meV per atom lower than hcp Ti) and ferromagnetic hcp Co (space group P6_3/mmc).", "Magnetism: no moments. No lower state came from starting with parallel or opposed spins.", "Band gap (LDA): none, so it is a metal. The density of states at the Fermi level, averaged over about 0.1 eV, is 1.30 per eV per atom."]}, "run_times": {"this_calculation": ["LDA single point, 8 runs: from 4 s (2 atoms, 500 k-points, spin-polarised) to 10 s (4 atoms, 1,000 k-points, spin-polarised, light settings) on 4 vCPUs (Intel Xeon), summing to 56 s.", "LDA relaxation, 2 runs (2 atoms): 6 s (3,456 k-points, 6 steps) and 9 s (8,788 k-points, 5 steps) on 4 vCPUs (Intel Xeon).", "LDA single point with band energies (2 atoms, 2,048 k-points, bands at 288 k-points): 7 s on 4 vCPUs (Intel Xeon).", "Together these used 5.2 vCPU-minutes."]}}